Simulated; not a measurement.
{"formula": "Ba3Pd8Bi", "space_group": "R3m", "property": "relaxed structure and formation energy", "method": {"name": "r²SCAN", "program": "dft", "known_error": "On alloys and other crystals with few anions or none in our tests, it missed measured formation enthalpies by 0.05 eV per atom and volumes by 1.5% on average. Its competing phases and elements may have used any of our builds. Put on one zero, their energies agreed within 0.13 meV per atom in nine of ten, but about one magnetic run in fifty ended in another state."}, "notes": ["A learned potential took the relaxation's first steps, and DFT finished it. No distortion of lower symmetry was looked for, except any that an order of spins or orbitals brings, so the crystal may be unstable against one.", "The values with spin–orbit coupling rest on a further run, with no atom moved. All the others leave it out.", "The hull is built from a list of measured and predicted phases of these elements, in the same method. Most of those were relaxed by a learned potential and then loosely by DFT, which in a few left the potential's cell as it was.", "In our tests the cohesive energies of 22 transition metals missed by 0.4 eV per atom on average, and a compound carries its elements' errors in proportion.", "Without spin–orbit coupling, which lowers free atoms of Tl, Pb, Bi and Po, the cohesive energy is too high.", "The states at the Fermi level are averaged over about 0.1 eV.", "A label such as Ba1 counts that element's sites, in the structure's order.", "The formation energy is relative to bcc Ba, fcc Pd (ferromagnetic in r²SCAN, unlike the real metal; the moments lower that metal by about 10 meV per Pd atom) and rhombohedral Bi.", "Our list of phases has no other structure of this formula, so none was compared."], "values": {"formation_energy_eV_per_atom": -0.492, "energy_above_hull_meV_per_atom": 82, "cohesive_energy_eV_per_atom": 3.92, "band_gap_eV": 0.0, "states_at_fermi_level_per_eV_per_atom": 0.59, "unenhanced_sommerfeld_coefficient_mJ_per_K2_per_mol_of_atoms": 1.39, "density_g_per_cm3": 9.58, "volume_Å3_per_atom": 21.28, "magnetic_order": "none", "formation_energy_with_spin_orbit_eV_per_atom": -0.487, "band_gap_with_spin_orbit_eV": 0.0, "states_at_fermi_level_with_spin_orbit_per_eV_per_atom": 0.53, "dimensions_of_bonding": 3, "is_polar": true, "nearest_neighbours_Å": {"Pd–Pd": 2.75, "Pd–Bi": 2.86, "Ba–Pd": 3.17}, "neighbours": {"Ba1": "12 Pd (3 at 3.17, 3 at 3.33 and 6 at 3.36 Å), 3 Bi at 3.34 Å and 1 Ba at 3.51 Å", "Ba2": "12 Pd (3 at 3.29 and 9 at 3.34 Å) and 4 Ba (1 at 3.51 and 3 at 3.59 Å)", "Ba3": "12 Pd (6 at 3.18, 3 at 3.41 and 3 at 3.55 Å), 3 Ba at 3.59 Å and 1 Bi at 3.59 Å", "Pd1": "6 Pd (3 at 2.75 and 3 at 2.82 Å), 3 Bi at 3.29 Å and 3 Ba at 3.33 Å [distorted icosahedron]", "Pd2": "6 Pd at 2.82 Å and 6 Ba (3 at 3.34 and 3 at 3.41 Å) [icosahedron]", "Pd3": "6 Pd (4 at 2.82 and 2 at 2.88 Å), 1 Bi at 2.86 Å and 5 Ba (2 at 3.34, 2 at 3.36 and 1 at 3.55 Å) [icosahedron]", "Pd4": "6 Pd at 2.75 to 2.87 Å, 4 Ba (1 at 3.17, 2 at 3.18 and 1 at 3.29 Å) and 2 Bi at 3.59 Å [distorted icosahedron]", "Bi": "12 Pd (3 at 2.86, 3 at 3.29 and 6 at 3.59 Å) and 4 Ba (3 at 3.34 and 1 at 3.59 Å)"}, "lowest_mixture_of_other_formulas": [{"formula": "BaPd3Bi", "space_group": "I4_1md", "share_of_atoms": 0.417, "formation_energy_eV_per_atom": -0.578, "structure_is_by_analogy": true}, {"formula": "BaPd3", "space_group": "R-3m", "share_of_atoms": 0.333, "formation_energy_eV_per_atom": -0.511, "structure_is_from": "OQMD"}, {"formula": "BaPd2", "space_group": "Fd-3m", "share_of_atoms": 0.25, "formation_energy_eV_per_atom": -0.648, "structure_is_from": "the Materials Project"}], "energy_above_that_mixture_meV_per_atom": 82}, "structure": {"cell": {"a": 5.701, "c": 27.209}, "sites": [["Ba", "3a", 0, 0, 0], ["Ba", "3a", 0, 0, 0.1291], ["Ba", "3a", 0, 0, 0.5148], ["Pd", "3a", 0, 0, 0.3143], ["Pd", "3a", 0, 0, 0.8156], ["Pd", "9b", 0.165, 0.835, 0.3988], ["Pd", "9b", 0.1658, 0.8342, 0.9], ["Bi", "3a", 0, 0, 0.6466]], "relaxed_in": "r²SCAN", "before_relaxation": {"source": "a calculated one from the Alexandria database", "space_group": "R3m", "cell": {"a": 5.754, "c": 27.515}, "sites": [["Ba", "3a", 0, 0, 0], ["Ba", "3a", 0, 0, 0.1285], ["Ba", "3a", 0, 0, 0.5124], ["Pd", "3a", 0, 0, 0.3141], ["Pd", "3a", 0, 0, 0.8151], ["Pd", "9b", 0.1658, 0.8342, 0.3976], ["Pd", "9b", 0.1657, 0.8343, 0.9001], ["Bi", "3a", 0, 0, 0.6438]]}}, "notes_on_the_results": {"notes": ["No lower state came from starting with parallel spins."]}, "run_times": {"relaxation_and_ground_state": ["The learned potential PET-MAD, first guess at the structure, which DFT may not use (12 atoms): 12 s on 4 vCPUs (AMD EPYC).", "r²SCAN single point, 5 runs (12 atoms): from 15 s (32 k-points, spin-polarised) to 38 s (196 k-points, spin-polarised, light settings) on 4 vCPUs (Intel Xeon), summing to 2.4 min.", "r²SCAN relaxation (12 atoms, 196 k-points, 6 steps): 22 s on 16 vCPUs (Intel Xeon).", "r²SCAN single point with band energies (12 atoms, 196 k-points, bands at 98 k-points): 39 s on 16 vCPUs (Intel Xeon).", "r²SCAN single point with density of states (12 atoms, 108 k-points, 864-point k-mesh for the density of states): 18 s on 16 vCPUs (Intel Xeon).", "r²SCAN+SOC single point with density of states (12 atoms, 108 k-points, 864-point k-mesh for the density of states): 1.9 min on 16 vCPUs (Intel Xeon).", "Together these used 62 vCPU-minutes."]}}